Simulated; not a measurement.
{"formula": "Ba3Si2B6O16", "space_group": "P-1", "property": "point defect", "of": {"defect": "Si vacancy"}, "method": {"name": "r²SCAN supercell at one k-point, searched from several starting structures in PBEsol, corrected for its size, and set against HSE06's band edges", "program": "VASP 6.6.1, with our DFT code for the band edges and the permittivity, and pydefect 0.10.1 for the correction"}, "notes": ["Charges from +2 to −4 were calculated, in a supercell of 108 atoms whose images lie 10.6 Å apart. There, at one mean-value k-point, away from Γ, VASP relaxed 63 defect structures with PBEsol, and then, with r²SCAN, the best at each charge that the defect held. A relaxation stops, often at its first step in the second functional, once it is predicted to gain under 4 meV more in the first or 8 meV in the second, and that gain is counted. One that runs out of steps may have up to 50 meV left. The size correction (after Kumagai and Oba) uses a static permittivity of 7.6 to 8.7 by axis.", "Only the nearest neighbours are listed, so longer bonds may be left out.", "The remaining notes are on the crystal's structure and ground state.", "The gap in r²SCAN is typically 20 to 30% too narrow, by our tests."], "caution": "Some of these results are doubtful; see the notes after them.", "values": {"stable_charges": null, "transition_levels": null, "formation_energy_with_fermi_level_at_valence_band_top_eV": null, "formation_energy_with_fermi_level_in_mid_gap_eV": null}, "structure": {"cell": {"a": 5.032, "b": 7.572, "c": 8.547, "alpha": 77.17, "beta": 77.73, "gamma": 87.36}, "sites": [["Ba", "1a", 0, 0, 0], ["Ba", "2i", 0.1211, 0.5798, 0.7341], ["Si", "2i", 0.2589, 0.1738, 0.5595], ["B", "2i", 0.3167, 0.7597, 0.296], ["B", "2i", 0.469, 0.3047, 0.9755], ["B", "2i", 0.4787, 0.0916, 0.253], ["O", "2i", 0.0287, 0.7267, 0.3888], ["O", "2i", 0.2003, 0.3242, 0.9943], ["O", "2i", 0.2786, 0.972, 0.6724], ["O", "2i", 0.2847, 0.1783, 0.3665], ["O", "2i", 0.3551, 0.6391, 0.1784], ["O", "2i", 0.3655, 0.9451, 0.2048], ["O", "2i", 0.4041, 0.7715, 0.8954], ["O", "2i", 0.4987, 0.7057, 0.4147]], "relaxed_in": "r²SCAN", "starting_structure": "a measured one from the Crystallography Open Database"}, "ground_state": {"method": "r²SCAN", "program": "our DFT code", "energy_above_hull_meV_per_atom": 0, "magnetic_order": "none"}, "notes_on_the_results": {"notes": ["The band edges are HSE06's, by our DFT code, 7.4 eV apart. Aligned by the mean electrostatic potential, HSE06's valence-band top lies 0.88 eV below r²SCAN's, and its conduction-band bottom 0.29 eV above r²SCAN's, whose gap is 6.21 eV with the supercell's settings. Unless it is said below, a deep level stays put while those edges move, so its depth changes by that edge's shift.", "The defect's levels aren't settled, since at a charge of +2 and −3 a run didn't finish or didn't settle.", "The study goes on without counting those runs of the defect, so none of the numbers below is settled. As the Fermi level rises through the gap, the defect's charge goes from +2 to +1, then 0, then −1, then −2, then −3, then −4. (+2/+1) lies 0.90 eV above the valence-band top and 6.47 eV below the conduction-band bottom. (+1/0) lies 1.74 eV above the valence-band top and 5.64 eV below the conduction-band bottom. (0/−1) lies 2.53 eV above the valence-band top and 4.84 eV below the conduction-band bottom. (−1/−2) lies 2.97 eV above the valence-band top and 4.40 eV below the conduction-band bottom. (−2/−3) lies 3.75 eV above the valence-band top and 3.63 eV below the conduction-band bottom. (−3/−4) lies 3.87 eV above the valence-band top and 3.50 eV below the conduction-band bottom.", "At a charge of −4, its 4 nearest O (at first 1.63 Å away) move by 0.3 to 0.5 Å outwards. At a charge of −3, with one unpaired electron and 62% of the atoms' spin on one O, its 4 nearest O (at first 1.63 Å away) move by 0.2 to 0.5 Å outwards. At a charge of −2, its 4 nearest O (at first 1.63 Å away) move by up to 0.3 Å outwards and 0.2 Å inwards, and two O have formed a bond of 1.48 Å. At a charge of −1, with one unpaired electron and 71% of the atoms' spin on one O, its 4 nearest O (at first 1.63 Å away) move by up to 0.3 Å outwards and 0.3 Å inwards, and two O have formed a bond of 1.49 Å. At a charge of 0, one O atom nearby moves 1.8 Å, into the empty site, and then has 2 O at 1.45 Å.", "Formation energy, not settled: 3.65 eV with the Fermi level in mid-gap (2.89 eV at the valence-band top and −10.84 eV at the conduction-band bottom), under the conditions of growth that favour the defect most, with a chemical potential, counted from the element at 0 K, of −7.38 eV for Si, in equilibrium with O₂ gas at 1000 K and 1 bar and solid BaB₂O₄ from our own calculations. Under the conditions that favour it least, it costs 7.00 eV more. Where the energy is below zero, the defect would form until it had moved the Fermi level.", "At a charge of −3 the defect can capture a hole from the valence-band top, which frees 3.75 eV. Its luminescence isn't settled, since its levels aren't, so these numbers are only for information. The atoms then move, by 9.6 amu^½ Å in mass-weighted distance, and give 2.06 eV to phonons, so the emission peaks at 1.69 eV. Of that relaxation, 0.45 eV is the correction for the cell's size, mostly for the ions' polarisation beyond it. The motion and its forces are only those within the cell. By the forces that set off that motion, the phonons' mean energy is 36 meV, and so the Huang–Rhys factor is 57. That makes the band 0.64 eV wide at half its height in the cold, and 0.83 eV at 300 K. The two states' parabolas cross 0.34 eV up, which is the classical barrier to capture without light. Any error in HSE06's gap passes into these energies.", "At a charge of +2, +1, 0 and −3 at least one starting structure didn't settle, or rearranged the whole cell, and is left out. At a charge of −2 or above, the vacancy's holes can bond the anions around it in many ways. So further starting structures brought those anions together, or moved one towards the empty site. The most promising new structures, if any, were also relaxed in r²SCAN, and count where it finds them clearly lower. A still lower one isn't ruled out."], "on_the_method": {"known_error": "This sort of defect wasn't checked systematically, but donors' levels deeper than 0.1 eV were 0.4 eV from measured ones on average, and anion vacancies' 0.6 eV; formation energies were 0.5 eV off for Schottky and Frenkel pairs, nearly all in halides, and a like calculation of neutral oxygen vacancies was 0.8 eV off."}}, "run_times": {"this_property": ["Our DFT code, r²SCAN single point (27 atoms, 36 k-points): 5 s on 16 vCPUs (AMD EPYC).", "Our DFT code, HSE06 single point with band energies (27 atoms, 24 k-points, bands at 3 k-points): 3.8 min on 16 vCPUs (Intel Xeon).", "Our DFT code, r²SCAN single point with band energies (27 atoms, 72 k-points, bands at 4 k-points): 12 s on 16 vCPUs (Intel Xeon).", "Our DFT code, r²SCAN DFPT Γ-point phonons, permittivity and Born charges with their ground state (27 atoms, 36 k-points, further k-points of its own for the field's response): 5 s on one H100 GPU.", "pydefect, finite-size charge corrections, 49 runs: 2 to 3 s each on 4 vCPUs, summing to 2.1 min.", "Its runs, timed or not, include those on the perfect crystal, and any on an element, but not those behind its hull of competing phases."]}}